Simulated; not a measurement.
{"formula": "Y2Co5Cu5", "space_group": "Pmmm", "property": "altermagnetism and spin splitting", "method": {"name": "r²SCAN", "program": "dft", "known_error": "Its classing of a given order agreed with a second analysis for all 137 antiferromagnets in our tests, so it is as sure as the calculated order and structure."}, "notes": ["The remaining notes are on the crystal's structure and ground state.", "r²SCAN puts the magnetic metals Cr, Fe and Co too low in energy beside many of their compounds, so one that has been made can seem unstable, most of all where that element is among its competing phases.", "r²SCAN can give a metal moments that are too large, or that the real one lacks, and can choose the wrong order."], "values": {"is_altermagnet": false, "largest_spin_moment_within_a_sphere_μB": 1.77}, "structure": {"cell": {"a": 4.115, "b": 4.82, "c": 8.534}, "sites": [["Y", "1a", 0, 0, 0], ["Y", "1g", 0, 0.5, 0.5], ["Co", "1d", 0.5, 0, 0.5], ["Co", "4v", 0.5, 0.2494, 0.2553], ["Cu", "1f", 0.5, 0.5, 0], ["Cu", "2q", 0, 0, 0.3318], ["Cu", "2r", 0, 0.5, 0.1699]], "relaxed_in": "r²SCAN", "starting_structure": "a calculated one from the Alexandria database"}, "ground_state": {"method": "r²SCAN", "program": "dft", "energy_above_hull_meV_per_atom": 54, "magnetic_order": "antiferromagnetic"}, "notes_on_the_results": {"notes": ["In the calculated order, spins are parallel out to 4.18 Å, and opposed in all of the Co2–Co2 pairs at 4.36 Å and in none of the Co1–Co2 pairs at 4.77 Å. An element's sites are numbered as they come in the structure. The real crystal's pattern can be another.", "It isn't an altermagnet, since a translation takes one spin's atoms to the other's, which makes the two spins' bands the same at every k-point. None of the orders that were searched is one."]}}